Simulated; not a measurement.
{"formula": "PtZr6Br15", "space_group": "Im-3m", "property": "relaxed structure and formation energy", "method": {"name": "r²SCAN+rVV10", "program": "dft"}, "notes": ["A learned potential took the relaxation's first steps, and DFT finished it. No distortion of lower symmetry was looked for, except any that an order of spins or orbitals brings, so the crystal may be unstable against one.", "The values with spin–orbit coupling rest on a further run, with no atom moved. All the others leave it out.", "The hull is built from a list of measured and predicted phases of these elements, in the same method. Most of those were relaxed by a learned potential and then loosely by DFT, which in a few left the potential's cell as it was.", "In our tests the cohesive energies of 22 transition metals missed by 0.4 eV per atom on average, and a compound carries its elements' errors in proportion.", "The states at the Fermi level are averaged over about 0.1 eV.", "A label such as Br1 counts that element's sites, in the structure's order.", "Our list of phases has no other structure of this formula, so none was compared."], "structure": {"cell": {"a": 10.777}, "sites": [["Pt", "2a", 0, 0, 0], ["Zr", "12e", 0.2426, 0, 0], ["Br", "6b", 0, 0.5, 0.5], ["Br", "24h", 0, 0.2502, 0.2502]], "relaxed_in": "r²SCAN+rVV10", "before_relaxation": {"source": "a guess, made by putting other elements into another crystal's structure, and relaxing or resizing it with learned potentials", "space_group": "Im-3m", "cell": {"a": 10.892}, "sites": [["Pt", "2a", 0, 0, 0], ["Zr", "12e", 0.2393, 0, 0], ["Br", "6b", 0, 0.5, 0.5], ["Br", "24h", 0, 0.2487, 0.2487]]}}, "values": {"formation_energy_eV_per_atom": -1.543, "energy_above_hull_meV_per_atom": 7, "cohesive_energy_eV_per_atom": 4.46, "band_gap_eV": 0.0, "states_at_fermi_level_per_eV_per_atom": 0.49, "unenhanced_sommerfeld_coefficient_mJ_per_K2_per_mol_of_atoms": 1.15, "density_g_per_cm3": 5.15, "volume_Å3_per_atom": 28.45, "magnetic_order": "none", "formation_energy_with_spin_orbit_eV_per_atom": -1.542, "band_gap_with_spin_orbit_eV": 0.0, "dimensions_of_bonding": 3, "is_polar": false, "nearest_neighbours_Å": {"Pt–Zr": 2.62, "Zr–Br": 2.7}, "neighbours": {"Pt": "6 Zr at 2.62 Å [octahedron]", "Zr": "1 Pt at 2.62 Å and 5 Br (4 at 2.70 and 1 at 2.77 Å)", "Br1": "2 Zr at 2.77 Å (180° apart)", "Br2": "2 Zr at 2.70 Å (87° apart)"}, "shortest_distances_of_other_pairs_Å": {"Zr–Zr": 3.7}, "lowest_mixture_of_other_formulas": [{"formula": "ZrBr3", "space_group": "Pmmn", "share_of_atoms": 0.909, "formation_energy_eV_per_atom": -1.587}, {"formula": "ZrPt", "space_group": "Cmcm", "share_of_atoms": 0.091, "formation_energy_eV_per_atom": -1.188, "structure_is_from": "the Materials Project"}], "energy_above_that_mixture_meV_per_atom": 7}, "notes_on_the_results": {"notes": ["Through its 5 Br, Zr shares corners with 5 Zr (Zr–Br–Zr 87 to 180°). That count leaves out Pt.", "The formation energy is relative to fcc Pt, ω-Zr (lower in r²SCAN+rVV10 than its usual form) and solid Br₂.", "The relaxed crystal is itself among the listed phases, one built by analogy with a form of NiZr₆Cl₁₅.", "No lower state came from starting with parallel or opposed spins. The relaxation ended with a net 0.28 μB in its cell of 22 atoms, which counts as only a trace, so the final run had no spin.", "Its Fermi level lies about 0.1 eV above a gap of about 1.1 eV, with 1 electron between them for every 22 atoms."], "on_the_method": {"known_error": "On compounds with a large volume per atom in our tests, it missed measured formation enthalpies by 0.06 eV per atom and volumes by 1.7% on average. Its competing phases and elements may have used any of our builds. Put on one zero, their energies agreed within 0.13 meV per atom in nine of ten, but about one magnetic run in fifty ended in another state."}}, "run_times": {"relaxation_and_ground_state": ["The learned potential PET-MAD, first guess at the structure, which DFT may not use (22 atoms): 7 s on 4 vCPUs (AMD EPYC).", "r²SCAN+rVV10 single point, 5 runs (22 atoms): from 12 s (32 k-points, light settings) to 30 s (3×3×3 k-mesh, spin-polarised) on 4 vCPUs (Intel Xeon), summing to 2.0 min.", "r²SCAN+rVV10 single point, 5 runs: from 10 s (22 atoms, 6×6×6 k-mesh) to 52 s (22 atoms, 32 k-points, spin-polarised, light settings) on 16 vCPUs (Intel Xeon), summing to 1.9 min.", "r²SCAN+rVV10 relaxation, 2 runs (22 atoms, 4×4×4 k-mesh, spin-polarised, 6 steps): 31 to 35 s each on 16 vCPUs (Intel Xeon).", "r²SCAN+rVV10 single point with band energies (22 atoms, 5×5×5 k-mesh, bands at 32 k-points): 11 s on 16 vCPUs (Intel Xeon).", "r²SCAN+rVV10 single point with density of states (22 atoms, 32 k-points, 256-point k-mesh for the density of states): 15 s on 16 vCPUs (Intel Xeon).", "r²SCAN+rVV10+SOC single point with density of states (22 atoms, 32 k-points, 256-point k-mesh for the density of states): 37 s on 16 vCPUs (Intel Xeon).", "Together these used 74 vCPU-minutes."]}}